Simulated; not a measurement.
{"formula": "BiFeO3", "space_group": "C2/c", "property": "phonon spectrum", "method": {"name": "harmonic phonons by finite displacements in r²SCAN+U", "program": "The DFT code for the forces and phonopy 4.13 for the interpolation, with our own scripts for the force constants and sums", "known_error": "In our tests of r²SCAN on magnetic insulators, mostly with a U, the highest optical frequency at Γ, without any longitudinal shift, was typically 1% from the measured one and at worst 35% (17 crystals), and the entropy, which lacks the spins' part, up to 22% too low (4)."}, "notes": ["The force constants are from frozen waves at 6 distinct wavevectors, on a superlattice that is at least 11 Å across.", "The LO–TO splitting is from Born charges and ε∞ found by perturbation theory with PBEsol+U, on the crystal as relaxed in PBEsol+U, with a U of 3.5 eV on Fe, so the longitudinal modes and the highest frequency are less sure than the rest.", "The sums over the modes are given whether or not the crystal survives to each temperature, and leave out anharmonicity, thermal expansion and the spins' part.", "The forces are those of its calculated ferrimagnetic order at 0 K.", "An instability between the calculated wavevectors could be missed, as could a weak one to a uniform strain.", "The Debye temperature is that of a Debye spectrum with the same mean frequency, and can lie far from the usual one, which rests on the sound waves.", "The dispersion's lines are in the reciprocal axes of the conventional cell, and run from Γ up to the wave that doubles the primitive cell. A point with * is interpolated, which is least sure for the lowest branches, and can make a real mode imaginary. At ζ = 0 the longitudinal modes have their shift for that direction.", "Wavevectors q are in the reciprocal axes of the conventional cell.", "The vibrations are calculated without spin–orbit coupling, which can shift them with such heavy atoms.", "The remaining notes are on the crystal's structure and ground state.", "In our tests on oxides, the gap in r²SCAN with a U missed measured ones by 0.5 eV on average, and was about as often too wide as too narrow.", "With spin–orbit coupling a gap in r²SCAN+U is usually too narrow, so it needn't be nearer the real one than the gap without.", "r²SCAN+U can choose the wrong magnetic order, or give one to a crystal that really has none."], "structure": {"cell": {"a": 9.579, "b": 5.626, "c": 9.733, "beta": 108.57}, "sites": [["Bi", "8f", 0.1338, 0.1976, 0.6324], ["Fe", "4c", 0.25, 0.25, 0], ["Fe", "4e", 0, 0.2482, 0.25], ["O", "8f", 0.0857, 0.1904, 0.0866], ["O", "8f", 0.1457, 0.0303, 0.8408], ["O", "8f", 0.154, 0.4668, 0.3671]], "relaxed_in": "r²SCAN+U (U = 2.5 eV on Fe)", "starting_structure": "a calculated one from the Alexandria database"}, "values": {"has_imaginary_modes": false, "highest_frequency_cm-1": 646, "optical_frequencies_at_gamma_cm-1": [45, 48, 53, 63, 74, 77, 93, 94, 101, 102, 110, 123, 146, 190, 197, 207, 207, 219, 223, 244, 246, 247, 252, 255, 268, 270, 274, 278, 292, 292, 296, 312, 329, 340, 348, 352, 353, 360, 369, 397, 403, 405, 430, 431, 435, 443, 445, 464, 472, 497, 523, 526, 539, 553, 631, 631, 646], "frequencies_at_zone_boundary_cm-1": {"q = (1, 0, 0)": [27, 57, 61, 65, 69, 70, 76, 79, 80, 91, 93, 94, 110, 121, 145, 154, 177, 187, 201, 206, 209, 221, 245, 247, 253, 255, 257, 270, 277, 282, 289, 305, 306, 319, 328, 341, 358, 363, 367, 378, 383, 388, 402, 404, 410, 448, 452, 454, 463, 470, 498, 510, 512, 524, 524, 536, 565, 622, 626, 631], "q = (0, 0, 1/2)": [33, 33, 44, 44, 72, 72, 73, 73, 82, 82, 89, 89, 104, 104, 157, 157, 170, 170, 207, 207, 224, 224, 245, 245, 256, 256, 262, 262, 272, 272, 287, 287, 313, 313, 327, 327, 341, 341, 359, 359, 382, 382, 402, 402, 422, 422, 429, 429, 456, 456, 491, 491, 515, 515, 544, 544, 615, 615, 642, 642], "q = (1/2, 1/2, 0)": [46, 61, 63, 66, 68, 71, 73, 81, 88, 92, 105, 108, 126, 155, 163, 168, 180, 184, 193, 208, 210, 213, 222, 238, 243, 243, 246, 266, 270, 273, 286, 293, 303, 312, 319, 352, 353, 369, 378, 382, 391, 394, 401, 412, 426, 428, 452, 456, 464, 473, 482, 499, 507, 523, 523, 554, 594, 605, 623, 624], "q = (1/2, 1/2, 1/2)": [48, 53, 59, 65, 68, 73, 76, 82, 82, 86, 96, 126, 126, 146, 155, 168, 180, 191, 191, 207, 215, 215, 230, 231, 236, 253, 257, 260, 263, 272, 286, 302, 311, 316, 325, 338, 356, 359, 375, 388, 393, 395, 401, 406, 422, 431, 445, 448, 464, 479, 481, 494, 516, 533, 536, 541, 579, 615, 623, 625], "q = (1, 0, 1/2)": [57, 57, 64, 64, 69, 69, 83, 83, 89, 89, 97, 97, 114, 114, 157, 157, 170, 170, 205, 205, 219, 219, 240, 240, 245, 245, 278, 278, 282, 282, 288, 288, 301, 301, 352, 352, 361, 361, 371, 371, 376, 376, 410, 410, 427, 427, 447, 447, 479, 479, 496, 496, 505, 505, 539, 539, 597, 597, 629, 629]}, "dispersion_cm-1": {"(ζ, 0, 0)": {"ζ = 0": [0, 0, 0, 45, 53, 63, 74, 77, 88, 93, 94, 101, 102, 110, 123, 155, 190, 197, 207, 207, 219, 238, 245, 246, 247, 252, 255, 270, 274, 278, 292, 292, 296, 306, 312, 340, 344, 352, 353, 360, 369, 397, 403, 405, 418, 431, 435, 443, 445, 463, 472, 476, 497, 523, 538, 553, 581, 631, 631, 646], "ζ = 1/2*": [38, 44, 45, 53, 69, 71, 78, 82, 88, 90, 90, 97, 107, 114, 149, 156, 170, 172, 207, 208, 220, 232, 233, 242, 244, 253, 265, 268, 279, 286, 290, 295, 297, 313, 338, 341, 343, 351, 367, 370, 377, 391, 404, 406, 415, 427, 444, 449, 465, 466, 479, 483, 509, 519, 532, 546, 597, 605, 627, 645], "ζ = 1": [27, 57, 61, 65, 69, 70, 76, 79, 80, 91, 93, 94, 110, 121, 145, 154, 177, 187, 201, 206, 209, 221, 245, 247, 253, 255, 257, 270, 277, 282, 289, 305, 306, 319, 328, 341, 358, 363, 367, 378, 383, 388, 402, 404, 410, 448, 452, 454, 463, 470, 498, 510, 512, 524, 524, 536, 565, 622, 626, 631]}, "(0, ζ, 0)": {"ζ = 0": [0, 0, 0, 45, 48, 53, 69, 74, 77, 93, 94, 101, 110, 119, 123, 146, 190, 199, 207, 217, 219, 223, 244, 246, 247, 252, 264, 268, 270, 274, 278, 292, 292, 298, 329, 340, 348, 350, 353, 360, 369, 395, 403, 405, 406, 430, 431, 439, 443, 464, 472, 497, 523, 526, 537, 539, 565, 631, 631, 646], "ζ = 1/2*": [50, 58, 62, 64, 68, 74, 74, 79, 84, 98, 98, 104, 122, 148, 166, 171, 178, 189, 199, 209, 215, 221, 231, 232, 235, 240, 254, 256, 273, 282, 288, 294, 304, 313, 317, 347, 351, 363, 363, 383, 389, 397, 403, 409, 427, 436, 449, 457, 462, 470, 480, 506, 510, 527, 536, 538, 596, 608, 612, 630], "ζ = 1": [27, 57, 61, 65, 69, 70, 76, 79, 80, 91, 93, 94, 110, 121, 145, 154, 177, 187, 201, 206, 209, 221, 245, 247, 253, 255, 257, 270, 277, 282, 289, 305, 306, 319, 328, 341, 358, 363, 367, 378, 383, 388, 402, 404, 410, 448, 452, 454, 463, 470, 498, 510, 512, 524, 524, 536, 565, 622, 626, 631]}, "(0, 0, ζ)": {"ζ = 0": [0, 0, 0, 45, 48, 53, 63, 77, 88, 93, 94, 101, 102, 110, 123, 163, 190, 197, 207, 208, 219, 228, 246, 246, 247, 252, 255, 270, 272, 274, 290, 292, 296, 312, 319, 337, 340, 352, 353, 360, 369, 397, 403, 405, 418, 431, 435, 443, 445, 463, 472, 480, 497, 523, 539, 553, 589, 631, 631, 646], "ζ = 1/4*": [22, 23, 41, 47, 48, 60, 69, 74, 82, 91, 91, 99, 103, 107, 133, 164, 180, 187, 205, 209, 223, 226, 242, 247, 250, 254, 261, 268, 271, 273, 286, 289, 307, 314, 316, 336, 340, 353, 355, 358, 371, 392, 403, 404, 423, 423, 433, 434, 447, 462, 483, 484, 506, 519, 540, 551, 598, 626, 636, 645], "ζ = 1/2": [33, 33, 44, 44, 72, 72, 73, 73, 82, 82, 89, 89, 104, 104, 157, 157, 170, 170, 207, 207, 224, 224, 245, 245, 256, 256, 262, 262, 272, 272, 287, 287, 313, 313, 327, 327, 341, 341, 359, 359, 382, 382, 402, 402, 422, 422, 429, 429, 456, 456, 491, 491, 515, 515, 544, 544, 615, 615, 642, 642]}}, "density_of_states": {"bin_width_cm-1": 40, "percent_of_modes": [1, 12, 9, 4, 6, 9, 9, 7, 6, 8, 7, 6, 6, 4, 2, 4, 1]}, "mean_frequency_cm-1": 297, "mean_frequency_by_element_cm-1": {"Bi": 99, "Fe": 242, "O": 381}, "debye_temperature_of_the_mean_frequency_K": 570, "widest_gap_cm-1": 0, "zero_point_energy_meV_per_atom": 55.3, "vibrational_free_energy_meV_per_atom": {"50 K": 55, "100 K": 52, "200 K": 40, "298 K": 19, "600 K": -82, "1000 K": -273}, "vibrational_entropy_J_per_K_mol_atoms": {"50 K": 2.5, "100 K": 7.2, "200 K": 16.3, "298 K": 23.8, "600 K": 39.5, "1000 K": 51.8}, "isochoric_heat_capacity_J_per_K_mol_atoms": {"50 K": 4.4, "100 K": 9.5, "200 K": 17.0, "298 K": 20.5, "600 K": 23.6, "1000 K": 24.5}, "isochoric_specific_heat_at_298_K_J_per_g_K": 0.327, "mean_on_site_force_constant_N_per_m": {"Bi": 191, "Fe": 222, "O": 156}, "rms_displacement_along_one_axis_at_298_K_Å": {"Bi": 0.084, "Fe": 0.071, "O": 0.096}, "rms_displacement_along_one_axis_at_0_K_Å": {"Bi": 0.033, "Fe": 0.039, "O": 0.06}, "rms_displacement_by_axis_at_298_K_Å": {"Bi": {"a": 0.089, "b": 0.08, "c": 0.084}, "Fe": {"a": 0.071, "b": 0.072, "c": 0.069}, "O": {"a": 0.098, "b": 0.095, "c": 0.093}}}, "measured": ["Measured on BiFeO3 (rhombohedral R3c): highest zone-centre phonon 525 cm⁻¹ (bulk sample, E mode, Raman spectroscopy).", "Measured on BiFeO3 (R3c): highest zone-centre phonon 598.84 cm⁻¹ (E mode, highest Raman-active mode)."], "ground_state": {"method": "r²SCAN+U", "program": "dft", "energy_above_hull_meV_per_atom": 14, "magnetic_order": "ferrimagnetic"}, "notes_on_the_results": {"notes": ["The optical frequencies at Γ are without the shift of the longitudinal modes, which takes none above the highest.", "The zone's boundary is listed only where a wave doubles the cell. The softest mode there has 65% of its kinetic energy on O and 34% on Bi. O moves furthest.", "The spectrum has no gap wider than 6 cm⁻¹.", "The remaining notes are on the crystal's structure and ground state.", "Another structure of this formula, a measured one (COD 2102909) in space group R3c, lies 11 meV per atom below the crystal.", "Its opposed Fe moments are equal, as in an antiferromagnet, and it counts as ferrimagnetic only because no symmetry relates their sites."]}, "run_times": {"this_property": ["r²SCAN+U single point, 147 runs (spin-polarised): from 12 s (20 atoms, 120 k-points) to 7.0 min (40 atoms, 60 k-points) on 16 vCPUs, summing to 4.9 h.", "PBEsol+U single point (20 atoms, 32 k-points, spin-polarised): 17 s on 4 vCPUs (Intel Xeon).", "PBEsol+U single point (20 atoms, 192 k-points, spin-polarised): 15 s on 16 vCPUs (Intel Xeon).", "PBEsol+U relaxation (20 atoms, 32 k-points, spin-polarised, 6 steps): 12 s on 16 vCPUs (Intel Xeon).", "PBEsol+U single point with band energies, 3 runs (20 atoms, 192 k-points, spin-polarised): from 9 s (bands at 38 k-points) to 38 s (bands at 79 k-points) on 16 vCPUs, summing to 67 s.", "PBEsol+U DFPT permittivity and Born charges with their ground state (20 atoms, 64 k-points, further k-points of its own for the field's response, spin-polarised): 58 s on 16 vCPUs (Intel Xeon).", "phonopy, phonon spectrum and thermal properties from given force constants (20 atoms): 6 s on 4 vCPUs (AMD EPYC).", "phonopy, phonon density of states from given force constants (20 atoms): 3 s on 4 vCPUs (AMD EPYC).", "phonopy, phonon dispersion from given force constants (20 atoms): 2 s on 4 vCPUs (AMD EPYC).", "Together these used 79 vCPU-hours."]}}